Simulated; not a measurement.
{"formula": "Na3YbCl6", "space_group": "R3", "property": "Bader charges", "method": {"name": "r²SCAN+rVV10, with Bader's analysis of the density", "program": "our DFT code", "known_error": "In our tests on over 100 crystals, our DFT code's and VASP's mean charges of an element differed by 0.01 e in the median, and by about 0.3 e at most, in perchlorates, where our DFT code's match a calculation with all the electrons."}, "notes": ["A Bader charge is not an oxidation state: in a salt it's usually smaller, and in an alloy it also counts how the atoms share the space.", "Our own script averages the atoms' charges, and gives any maximum of the density on a bond between two like atoms of a non-metal or metalloid to those atoms.", "The values leave out spin–orbit coupling.", "The remaining notes are on the crystal's structure and ground state.", "r²SCAN binds trivalent Yb too weakly, by about 0.6 eV for each Yb atom beyond its usual error, and divalent YbCl₂ by 0.4, in our tests against measurement. It also puts Yb's filled 4f levels too high, which narrows the gap of a compound of divalent Yb or closes it.", "Beside the open 4f shell of trivalent Ce, Eu or Yb, the gap in r²SCAN+rVV10 usually opens at the 4f levels, and was 4 to 8 times too narrow in our tests on five oxides.", "With spin–orbit coupling a gap in r²SCAN+rVV10 is usually too narrow, so it needn't be nearer the real one than the gap without.", "r²SCAN+rVV10 can choose the wrong magnetic order, or give one to a crystal that really has none."], "caution": "The crystal's structure or ground state is in some doubt; see the notes after the results.", "structure": {"cell": {"a": 6.881, "c": 18.278}, "sites": [["Na", "3a", 0, 0, 0], ["Na", "3a", 0, 0, 0.1988], ["Na", "3a", 0, 0, 0.4925], ["Yb", "3a", 0, 0, 0.6915], ["Cl", "9b", 0.0325, 0.3361, 0.7657], ["Cl", "9b", 0.0385, 0.6735, 0.2698]], "relaxed_in": "r²SCAN+rVV10", "starting_structure": "a guess, made by putting other elements into another crystal's structure, and relaxing or resizing it with learned potentials"}, "values": {"mean_charges_e": {"Na": 0.89, "Yb": 2.07, "Cl": -0.79}, "mean_basin_volumes_Å3": {"Na": 9.2, "Yb": 13.7, "Cl": 34.3}}, "ground_state": {"method": "r²SCAN+rVV10", "program": "our DFT code", "energy_above_hull_meV_per_atom": 0, "magnetic_order": "antiferromagnetic", "kind_of_order_is_decided_in_this_method": false}, "notes_on_the_results": {"notes": ["The remaining notes are on the crystal's structure and ground state.", "The magnetic order is undecided, since the lowest states are too close to rank with confidence.", "The gap depends on the order: in r²SCAN+rVV10 and on the same k-points, another state, with a net moment of 1.0 μB per formula unit, has a gap that is 0.08 eV narrower."]}, "run_times": {"this_property": ["Our DFT code, r²SCAN+rVV10 single point with Bader charges (20 atoms, 98 k-points, spin-polarised): 87 s on 16 vCPUs (Intel Xeon)."]}}